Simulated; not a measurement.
{"formula": "Mg2SnBr6", "space_group": "P-31m", "property": "electric field gradients and quadrupole couplings", "method": {"name": "r²SCAN+rVV10", "program": "dft", "known_error": "In our tests on 74 crystals, 83 quadrupole couplings of various elements lay typically 10% from the measured ones, and within 25% four times in five, though small ones can be far off."}, "notes": ["The gradients are for atoms at rest. Vzz is the tensor's principal value of largest size. A coupling is the size of eQVzz/h, for the isotope's tabulated quadrupole moment Q (Stone, IAEA, INDC(NDS)-0833, 2021).", "Spin–orbit coupling is left out, which can move the gradients at and beside Sn. In our tests it moved some heavy elements' by next to nothing, and Bi's in Bi₂Se₃ by over half.", "The remaining notes are on the crystal's structure and ground state.", "The gap of a halide in r²SCAN+rVV10 is typically 25 to 35% too narrow, by our tests."], "values": {"sites": {"Mg": {"Vzz_1e21_V_per_m2": 0.058, "asymmetry": 0.0, "isotope": "25Mg", "quadrupole_coupling_size_MHz": 0.278, "highest_NQR_line_MHz": 0.083}, "Sn": {"Vzz_1e21_V_per_m2": 2.52, "asymmetry": 0.0}, "Br": {"Vzz_1e21_V_per_m2": -5.12, "asymmetry": 0.0, "Vzz_axis": "at 49° to its shortest bond (to Mg)", "isotope": "79Br", "quadrupole_coupling_size_MHz": 38.2, "highest_NQR_line_MHz": 19.1}}}, "structure": {"cell": {"a": 6.93, "c": 6.344}, "sites": [["Mg", "2c", "1/3", "2/3", 0], ["Sn", "1a", 0, 0, 0], ["Br", "6k", 0.3642, 0, 0.243]], "relaxed_in": "r²SCAN+rVV10", "starting_structure": "a calculated one from the Alexandria database"}, "ground_state": {"method": "r²SCAN+rVV10", "program": "dft", "energy_above_hull_meV_per_atom": 35, "magnetic_order": "none"}, "notes_on_the_results": {"notes": ["Among the atoms of Br, Vzz lies along 3 different directions.", "By Löwdin's projections, Br's p orbital along the axis of Vzz holds 1.90 electrons, and the two across it 1.83 each on average. These counts move charge from anions to cations, so they compare only between sites with like neighbours, and to about 0.03 electron. In our tests an imbalance of under 0.2 electron followed the gradient poorly."]}, "run_times": {"this_property": ["r²SCAN+rVV10 single point with electric field gradients (9 atoms, 150 k-points): 13 s on 4 vCPUs (Intel Xeon).", "r²SCAN+rVV10 single point (9 atoms, 150 k-points): 21 s on 4 vCPUs (Intel Xeon).", "Together these used 2.3 vCPU-minutes."]}}